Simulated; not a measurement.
{"formula": "Mn2ZrF8", "space_group": "I-4", "property": "electric field gradients and quadrupole couplings", "method": {"name": "r²SCAN+U (U = 1.7 eV on Mn)", "program": "dft", "known_error": "In our tests on 74 crystals, none a known magnet or with a U, 83 quadrupole couplings lay typically 10% from the measured ones, but small ones can be far off, and in four salts with nearly degenerate d orbitals Fe's Mössbauer splittings were mostly 1.6 to 3 times too large."}, "notes": ["The gradients are for atoms at rest. Vzz is the tensor's principal value of largest size. A coupling is the size of eQVzz/h, for the isotope's tabulated quadrupole moment Q (Stone, IAEA, INDC(NDS)-0833, 2021). A site's number counts its element's sites in the structure's order.", "The gradients are those of the magnetic state, whose order, uneven filling of the orbitals or slight distortion can give a site a gradient or an asymmetry that the structure's symmetry forbids. Where it makes a site's atoms differ, the largest is given. An NQR line leaves out the hyperfine field of that order, which would split it.", "The remaining notes are on the crystal's structure and ground state.", "In our tests on five chlorides and bromides, the gap in r²SCAN with a U was up to 1.5 eV too narrow. We have tested no fluoride, whose gap may be several eV too narrow.", "r²SCAN+U can choose the wrong magnetic order, or give one to a crystal that really has none."], "structure": {"cell": {"a": 4.996, "c": 10.87}, "sites": [["Mn", "4e", 0, 0, 0.3229], ["Zr", "2a", 0, 0, 0], ["F", "8g", 0.182, 0.189, 0.1682], ["F", "8g", 0.2241, 0.7627, 0.5612]], "relaxed_in": "r²SCAN+U (U = 1.7 eV on Mn)", "starting_structure": "a calculated one from the Open Quantum Materials Database"}, "values": {"sites": {"Mn": {"Vzz_1e21_V_per_m2": 3.06, "asymmetry": 0.42, "Vzz_axis": "at right angles to c (towards a neighbouring F)", "isotope": "55Mn", "quadrupole_coupling_size_MHz": 24.4, "highest_NQR_line_MHz": 7.1}, "Zr": {"Vzz_1e21_V_per_m2": 7.28, "asymmetry": 0.0, "isotope": "91Zr", "quadrupole_coupling_size_MHz": 31.0, "highest_NQR_line_MHz": 9.3}, "F1": {"Vzz_1e21_V_per_m2": -6.69, "asymmetry": 0.48}, "F2": {"Vzz_1e21_V_per_m2": 8.38, "asymmetry": 0.16}}}, "ground_state": {"method": "r²SCAN+U", "program": "dft", "energy_above_hull_meV_per_atom": 0, "magnetic_order": "antiferromagnetic"}, "notes_on_the_results": {"notes": ["By Löwdin's projections, Mn's d orbitals hold 5.17 electrons, and dxy + dx²−y² − (dxz + dyz)/2 − dz² is +0.02, with z along the axis of Vzz. These counts move charge from anions to cations, so they compare only between sites with like neighbours, and to about 0.03 electron. A positive imbalance makes Vzz more positive, but uneven p orbitals, which aren't counted, often outweigh it.", "The remaining notes are on the crystal's structure and ground state.", "The crystal's structure is within 0.1 Å of space group I-42m."]}, "run_times": {"this_property": ["r²SCAN+U single point with electric field gradients (22 atoms, 144 k-points, spin-polarised): 23 s on 16 vCPUs (AMD EPYC).", "r²SCAN+U single point (22 atoms, 144 k-points, spin-polarised): 34 s on 16 vCPUs (AMD EPYC).", "Together these used 15 vCPU-minutes."]}}